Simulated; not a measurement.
{"formula": "Ca3Pd2Ga3Ge", "space_group": "P-62m", "property": "electric field gradients and quadrupole couplings", "method": {"name": "r²SCAN", "program": "our DFT code", "known_error": "In our tests on 74 crystals, 83 quadrupole couplings of various elements lay typically 10% from the measured ones, and within 25% four times in five, though small ones can be far off."}, "notes": ["The gradients are for atoms at rest. Vzz is the tensor's principal value of largest size. A coupling is the size of eQVzz/h, for the isotope's tabulated quadrupole moment Q (Stone, IAEA, INDC(NDS)-0833, 2021).", "The gradient at Pd is what is left of large parts that cancel. In our repeats of gradients over 0.3 × 10²¹ V/m² that passed our other checks, our DFT code's and VASP's sizes differed by over a quarter at 3 of 36 sites of Pd and 12 of 55 of Pt."], "caution": "Some of these results are doubtful; see the notes after them.", "structure": {"cell": {"a": 7.333, "c": 3.946}, "sites": [["Ca", "3f", 0.4059, 0, 0], ["Pd", "2d", "1/3", "2/3", 0.5], ["Ga", "3g", 0.7382, 0, 0.5], ["Ge", "1a", 0, 0, 0]], "relaxed_in": "r²SCAN", "starting_structure": "a calculated one from the Open Quantum Materials Database"}, "values": {"sites": {"Ca": {"Vzz_1e21_V_per_m2": -1.14, "asymmetry": 0.97, "isotope": "43Ca", "quadrupole_coupling_size_MHz": 1.13, "highest_NQR_line_MHz": 0.217}, "Pd": {"Vzz_1e21_V_per_m2": 13.5, "asymmetry": 0.0, "isotope": "105Pd", "quadrupole_coupling_size_MHz": 216, "highest_NQR_line_MHz": 64.8}, "Ga": {"Vzz_1e21_V_per_m2": -5.95, "asymmetry": 0.54, "Vzz_axis": "at right angles to c", "isotope": "69Ga", "quadrupole_coupling_size_MHz": 24.6, "highest_NQR_line_MHz": 12.9}, "Ge": {"Vzz_1e21_V_per_m2": 2.57, "asymmetry": 0.0, "isotope": "73Ge", "quadrupole_coupling_size_MHz": 12.2, "highest_NQR_line_MHz": 2.03}}}, "ground_state": {"method": "r²SCAN", "program": "our DFT code", "energy_above_hull_meV_per_atom": 117, "magnetic_order": "none"}, "notes_on_the_results": {"notes": ["By Löwdin's projections, Ga's p orbital along the axis of Vzz holds 0.86 electrons, and the two across it 0.65 each on average. These counts move charge from anions to cations, so they compare only between sites with like neighbours, and to about 0.03 electron. In our tests such counts followed large changes of a gradient, but not always those of about 10%.", "At Ca, Pd and Ge, a coarser mesh of k-points may change the gradient by up to a quarter, or by 0.04 × 10²¹ V/m² where it is small.", "Where the asymmetry is near 1, Vzz's sign and axis say little."]}, "run_times": {"this_property": ["Our DFT code, r²SCAN single point with electric field gradients (9 atoms, 2,541 k-points): 16 s on 16 vCPUs (AMD EPYC).", "Our DFT code, r²SCAN single point with electric field gradients (9 atoms, 1,296 k-points): 44 s on 4 vCPUs (Intel Xeon).", "Our DFT code, r²SCAN single point (9 atoms, 637 k-points): 52 s on 4 vCPUs (Intel Xeon).", "Together these used 11 vCPU-minutes."]}}